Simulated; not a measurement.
{"formula": "RbCeS2", "space_group": "R-3m", "property": "electric field gradients and quadrupole couplings", "method": {"name": "r²SCAN+rVV10", "program": "dft", "known_error": "In our tests on 74 crystals, none a known magnet or with a U, 83 quadrupole couplings lay typically 10% from the measured ones, but small ones can be far off, and in four salts with nearly degenerate d orbitals Fe's Mössbauer splittings were mostly 1.6 to 3 times too large."}, "notes": ["The gradients are for atoms at rest. Vzz is the tensor's principal value of largest size. A coupling is the size of eQVzz/h, for the isotope's tabulated quadrupole moment Q (Stone, IAEA, INDC(NDS)-0833, 2021).", "Spin–orbit coupling is left out, which can move the gradients at and beside Ce. In our tests it moved some heavy elements' by next to nothing, and Bi's in Bi₂Se₃ by over half.", "The gradients are those of the magnetic state, whose order, uneven filling of the orbitals or slight distortion can give a site a gradient or an asymmetry that the structure's symmetry forbids. Where it makes a site's atoms differ, the largest is given. An NQR line leaves out the hyperfine field of that order, which would split it.", "The remaining notes are on the crystal's structure and ground state.", "r²SCAN leaves the 4f electron of trivalent Ce at the Fermi level, which can make an insulator a metal. A partly filled 4f shell has several states in r²SCAN, and a calculation can end in one that is up to 0.1 eV per atom above the lowest.", "r²SCAN+rVV10 can choose the wrong magnetic order, or give one to a crystal that really has none."], "caution": "The crystal's structure or ground state is in some doubt; see the notes after the results.", "structure": {"cell": {"a": 4.243, "c": 22.773}, "sites": [["Rb", "3a", 0, 0, 0], ["Ce", "3b", 0, 0, 0.5], ["S", "6c", 0, 0, 0.2331]], "relaxed_in": "r²SCAN+rVV10", "starting_structure": "a measured one from the Crystallography Open Database"}, "values": {"sites": {"Rb": {"Vzz_1e21_V_per_m2": -5.04, "asymmetry": 0.0, "Vzz_axis": "along c", "isotope": "87Rb", "quadrupole_coupling_size_MHz": 16.3, "highest_NQR_line_MHz": 8.14}, "Ce": {"Vzz_1e21_V_per_m2": null}, "S": {"Vzz_1e21_V_per_m2": 0.29, "asymmetry": 0.0, "isotope": "33S", "quadrupole_coupling_size_MHz": 0.495, "highest_NQR_line_MHz": 0.247}}}, "ground_state": {"method": "r²SCAN+rVV10", "program": "dft", "energy_above_hull_meV_per_atom": 0, "magnetic_order": "ferromagnetic", "kind_of_order_is_decided_in_this_method": false}, "notes_on_the_results": {"notes": ["In 10²¹ V/m², Vzz comes out as +5.17 (asymmetry 0.00) at Ce. That isn't given as a value, since the f shell may be partly filled, and this calculation can't be relied on for which of its orbitals are filled.", "The remaining notes are on the crystal's structure and ground state.", "The magnetic order is undecided, since the lowest states are too close to rank with confidence.", "The gap depends on the order: in r²SCAN+rVV10 and on the same k-points, another state, with opposed spins and no net moment, has a gap that is 0.07 eV wider.", "Beside the open 4f shell of trivalent Ce, the gap in r²SCAN+rVV10 usually opens at the 4f levels, and one of this size was typically a third of HSE06's in our tests."]}, "run_times": {"this_property": ["r²SCAN+rVV10 single point with electric field gradients (4 atoms, 512 k-points, spin-polarised): 41 s on 4 vCPUs (AMD EPYC)."]}}